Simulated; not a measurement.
{"formula": "Ru5Si3", "space_group": "Pbam", "property": "vacancy", "of": {"defect": "Si vacancy", "site": ["Si", "4h", 0.1302, 0.8636, 0.5], "ends_as": "Ru on Si's site beside a vacancy of Ru", "charge": 0}, "method": {"name": "r²SCAN supercell, relaxed in a fixed cell", "program": "dft", "known_error": "In 25 pure metals the vacancy's energy was 0.3 eV from the measured one on average and up to 1.1 eV off; no alloy or metallic compound was checked, and of magnetic compounds only two oxides, whose O vacancies were 0.3 and 0.9 eV too high."}, "notes": ["It is in a supercell of 64 atoms that repeats every 9.6 Å.", "In the compound the chemical potential of Si is at most its element's, and wherever it is lower, the vacancy costs less by as much.", "An element's sites are numbered in the order in which the structure lists them."], "caution": "The crystal's structure or ground state is in some doubt; see the notes after the results.", "values": {"formation_energy_with_its_atom_put_in_its_element_eV": 2.77, "the_same_with_no_atom_moved_eV": 4.18, "element_as": "Si (space group Fd-3m)", "change_of_net_moment_muB": 0.0}, "structure": {"cell": {"a": 5.234, "b": 9.784, "c": 4.018}, "sites": [["Ru", "2a", 0, 0, 0], ["Ru", "4g", 0.1579, 0.2731, 0], ["Ru", "4h", 0.1654, 0.6094, 0.5], ["Si", "2c", 0, 0.5, 0], ["Si", "4h", 0.1302, 0.8636, 0.5]], "relaxed_in": "r²SCAN", "starting_structure": "a calculated one from the Materials Project"}, "ground_state": {"method": "r²SCAN", "program": "dft", "energy_above_hull_meV_per_atom": 38, "magnetic_order": "none"}, "notes_on_the_results": {"notes": ["Of the sites that DFT relaxed, the cheapest is Si2.", "Relaxing moves the nearest atoms: 10 Ru by between 2.28 Å inwards and 0.07 Å outwards. One Ru atom moves into the empty site and leaves its own, so the defect is an antisite beside a vacancy of Ru. The distances that shorten by 0.4 Å or more, to under 3.6 Å, are 1 Ru–Ru from 3.80 to 2.49 Å, 2 Ru–Ru from 4.23 to 2.58 Å, 1 Ru–Ru from 4.11 to 2.70 Å, 1 Ru–Ru from 5.23 to 2.82 Å, 2 Ru–Si from 4.93 to 3.20 Å and 1 Ru–Si from 5.63 to 3.55 Å.", "A learned potential (PET-OMat) gave DFT its first guesses. It also pushed the atoms around this vacancy to look for other minima, and the lowest that it reached in that way led DFT to the form that counts. Such a search can miss a still lower one. Also relaxed: Si1, 0.45 eV higher (its largest move is Ru's 0.11 Å); Si2 from its first guess, 0.99 eV higher (its largest move is Ru's 0.40 Å and its shortest new contact is Ru–Ru at 3.15 Å). That comparison is only on the relaxation's coarser k-points.", "The remaining notes are on the crystal's structure and ground state.", "Learned potentials relaxed some other structures of this formula and put them higher, and DFT didn't calculate them, so one may still be lower."]}, "run_times": {"this_property": ["The learned potential PET-OMat, relaxations of a supercell with a vacancy (63 atoms, 2 defect positions): 37 s on 16 vCPUs (AMD EPYC).", "r²SCAN relaxation in a fixed cell, 5 runs (3×3×3 k-mesh): from 44 s to 1.7 min (both of those: 63 atoms, 8 steps) on 16 vCPUs (AMD EPYC), summing to 6.6 min.", "r²SCAN single point, 12 runs: from 15 s (16 atoms, 720 k-points) to 3.6 min (63 atoms, 180 k-points) on 16 vCPUs (AMD EPYC), summing to 18 min.", "r²SCAN single point (16 atoms, 108 k-points): 9 s on 4 vCPUs (AMD EPYC).", "Together these used 6.8 vCPU-hours.", "Its runs, timed or not, include those on the perfect crystal, but not any shared ones behind its element's energy."]}}